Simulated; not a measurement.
{"formula": "SnN2I2", "space_group": "C2/m", "property": "Mössbauer parameters", "of": {"nucleus": "119Sn"}, "method": {"name": "r²SCAN+rVV10", "program": "dft", "known_error": "In our tests its isomer shifts missed 27 measured ones by 0.12 mm/s on average, and its splittings were typically a quarter off, and too large for tin(II)."}, "notes": ["The parameters are for atoms at rest. Velocities are for the γ ray of 23.87 keV. The splitting has the sign of eQVzz, for the excited level's tabulated quadrupole moment Q of −132 mb (Stone, IAEA, INDC(NDS)-0833, 2021).", "The isomer shift is against CaSnO₃ or SnO₂, from the density at the nucleus by a straight line that is fitted to the measured shifts of 27 sites. How well it ranks similar crystals hasn't been tested.", "Spin–orbit coupling is left out, which can move the gradients at and beside Sn and I. In our tests it moved some heavy elements' by next to nothing, and Bi's in Bi₂Se₃ by over half.", "The remaining notes are on the crystal's structure and ground state.", "The gap in r²SCAN+rVV10 is typically 20 to 30% too narrow, by our tests.", "With spin–orbit coupling a gap in r²SCAN+rVV10 is usually too narrow, so it needn't be nearer the real one than the gap without."], "caution": "The crystal's structure or ground state is in some doubt; see the notes after the results.", "values": {"sites": {"Sn": {"isomer_shift_mm_per_s": 4.06, "quadrupole_splitting_mm_per_s": -0.04, "Vzz_1e21_V_per_m2": 0.51, "asymmetry": 0.11, "Vzz_axis": "along c"}}}, "structure": {"cell": {"a": 7.693, "b": 4.467, "c": 9.96, "beta": 90.77}, "sites": [["Sn", "2a", 0, 0, 0], ["N", "4i", 0.07, 0, 0.5106], ["I", "4i", 0.3373, 0, 0.1881]], "relaxed_in": "r²SCAN+rVV10", "starting_structure": "a calculated one from the Alexandria database"}, "ground_state": {"method": "r²SCAN+rVV10", "program": "dft", "energy_above_hull_meV_per_atom": 16, "magnetic_order": "none"}, "notes_on_the_results": {"notes": ["By Löwdin's projections, Sn's valence shell holds 1.98 s and 1.67 p electrons, of which the p orbital along the axis of Vzz holds 0.55 electrons, and the two across it 0.56 each on average. These counts move charge from anions to cations, so they compare only between sites with like neighbours, and to about 0.03 electron. In our tests an imbalance of under 0.2 electron followed the gradient poorly. In a few test crystals an s electron was worth about +3.6 mm/s of shift, and a p electron −0.4.", "The remaining notes are on the crystal's structure and ground state.", "The crystal's relaxation moved far from the starting structure."]}, "run_times": {"this_property": ["r²SCAN+rVV10 single point with electric field gradients (5 atoms, 243 k-points): 25 s on 4 vCPUs (Intel Xeon).", "r²SCAN+rVV10 single point (5 atoms, 243 k-points): 39 s on 4 vCPUs (Intel Xeon).", "Together these used 4.3 vCPU-minutes."]}}